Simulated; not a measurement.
{"formula": "Hf2Fe3Ir", "space_group": "R-3m", "property": "optical response and colour of a metal", "method": {"name": "r²SCAN", "program": "dft", "known_error": "In our tests on 21 metals, its reflectance near 633 nm missed the measured one by 4 percentage points in the median, but by 19 to 28 in copper, TiN and AuAl₂, and in an earlier test by 38 in VN."}, "notes": ["The spectrum is that of independent particles, without local fields or spin–orbit coupling. The free electrons' damping isn't calculated, but taken as 0.1 eV. The transitions between bands are smeared by 0.1 eV, and their lifetimes, which would smooth peaks and dips, are left out.", "A reflectance is a flat surface's at normal incidence, and the colour is that of its mirror reflection in daylight. They and ε are means over polarisations. The film is free-standing and has that mean ε, and the sunlight is AM1.5G. The sphere is far smaller than the wavelength, and a value for a range is a mean over photon energy.", "These are the figures of the magnetic order that is given, and can change much with that order. The plasma energy and colour can be far off if the moments are false.", "The lowest plasmon is taken as the first energy at which ε₁ rises through zero with an ε₂ under 2, or under 5 if that zero is sharp. The strongest peak of energy loss can lie far higher. Over 8 eV ε₁ often grazes zero, so the plasmon can be many eV wide, and another zero could have counted. Its energy hasn't been tested against measurement.", "The remaining notes are on the crystal's structure and ground state.", "r²SCAN puts the magnetic metals Cr, Fe and Co too low in energy beside many of their compounds, so one that has been made can seem unstable, most of all where that element is among its competing phases.", "r²SCAN can give a metal moments that are too large, or that the real one lacks, and can choose the wrong order."], "values": {"unscreened_plasma_energy_of_free_electrons_eV": 3.65, "polarisation_of_plasmon_and_onset": "none, as they are those of the mean ε", "lowest_plasmon_eV": 19.06, "interband_onset_eV": null, "reflectance_percent": {"450 nm": 54, "550 nm": 57, "633 nm": 62, "650 nm": 62}, "permittivity_at_633_nm": {"ε1": -1.5, "ε2": 32}, "interband_ε2": {"0.5 eV": 47, "0.75 eV": 43, "1 eV": 31, "1.25 eV": 29, "1.5 eV": 33, "2 eV": 30, "3 eV": 17, "5 eV": 8.7}, "plasmonic_quality_−ε1/ε2_at_633_nm": 0.05, "colour_CIELAB": {"L*": 81, "a*": 3, "b*": 4, "C*": 5}, "sunlight_absorbed_by_an_opaque_piece_percent": 41, "daylight_through_a_10_nm_film_percent": 18, "width_of_hyperbolic_range_eV": 0.0, "absorption_of_a_small_sphere_in_water_um2_per_um3": {"400 to 700 nm": 12, "700 to 1350 nm": 3.6}, "mean_interband_ε2_from_800_to_2500_nm": 36}, "structure": {"cell": {"a": 4.981, "c": 12.705}, "sites": [["Hf", "6c", 0, 0, 0.3766], ["Fe", "9d", 0.5, 0, 0.5], ["Ir", "3a", 0, 0, 0]], "relaxed_in": "r²SCAN", "starting_structure": "a calculated one from the Alexandria database"}, "ground_state": {"method": "r²SCAN", "program": "dft", "energy_above_hull_meV_per_atom": 6, "magnetic_order": "ferromagnetic"}, "notes_on_the_results": {"notes": ["The free electrons' plasma energy is 3.65 eV (3.7 across c and 3.6 along c). The mean ε₁ first rises through zero at 0.60 eV, but with an ε₂ of 53 that is too damped to count as a plasmon. The lowest zero that is sharp, or has little loss, is the plasmon at 19.06 eV.", "Up to 8 eV, the mean ε₂ of the transitions between bands has a local peak of 36 at 1.7 eV. It is already over 1 at 0.3 eV, the lowest energy that is looked at, so no onset is given. A clear window, in which it stays under 1 just above the plasmon, is looked for only where the plasmon lies under 5 eV.", "At 633 nm, by axis, ε is −3.2 + 29i across c and 1.8 + 37i along c.", "The absorption of a small sphere of it in water has no strong, clear peak between 0.5 and 5 eV, but rises to 60 μm² per μm³ by 5 eV. The sphere's plasmon needs ε₁ near −3.5 and a small ε₂.", "From 2.42 eV to 2.66 eV, ε₁ is negative for one polarisation and positive for another, and that is the widest of several such stretches. But to count as hyperbolic it has to be larger in size than ε₂ in both, and no such range is 0.05 eV wide. Within that stretch it comes nearest at 2.48 eV, where ε is 0.19 + 19i across c and −2.4 + 23i along c."]}, "run_times": {"this_property": ["r²SCAN single point with independent-particle optics (6 atoms, 1,024 k-points, 123 bands, k·p interpolation between the k-points, spin-polarised): 2.9 min on 4 vCPUs (AMD EPYC)."]}}